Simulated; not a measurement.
{"material": "C49-TiSi₂ on AlP(001)", "family": "semiconductors under one contact", "design": {"semiconductor": "AlP", "face": "(001)", "contact": "C49-TiSi2"}, "name": "C49-TiSi₂ on AlP(001)", "semiconductor": "AlP", "semiconductor_face": "(001)", "contact": "C49-TiSi2", "contact_structure": "C49", "contact_space_group": "Cmcm", "spin": "none, so any magnetic order is left out", "terminating_element": null, "segregated_element": null, "method": "Periodic cells of alternating semiconductor and contact, each with two interfaces and its own orientation of the contact, which takes the strain. The learned potential PET-MAD chose each cell's endings and arrangement. Our DFT code then relaxed all but the semiconductor's middle in r²SCAN (PAW, 480 eV). A barrier joins r²SCAN's Fermi level to the bulk's HSE06 band edges through the electrostatic potential in that middle, with spin–orbit coupling in the valence edge. It and the interface energy are means of the cell's two interfaces. The interface energy is against the bulk semiconductor and the strained contact, whose strain energy is the learned potential's, at the chemical potentials given, which are in the middle of any range that is left free, and against the pure element for any added atoms. That with no reservoir has each cell at the potentials that favour it least, of those that the two crystals allow. A relaxation has settled once its forces are under 0.12 eV/Å and the next step promises under 0.03 eV, or once they are under 0.35 eV/Å and two steps have gained under 0.03 eV.", "check_against_measurements": {"summary": "The calculated electron barriers were compared with 84 published values, for cleanly laid metals and a few silicides on 16 semiconductors, and their difference between two semiconductors under one contact was 0.42 eV off (root mean square), or 0.38 eV without two partly finished cases. Diamond, SiC, GaN and ZnO were then set aside, as their barriers had been 0.6 to 1.2 eV off in separate checks of changing the contact, and on the other eleven it was 0.30 eV off, against 0.58 eV for predicting none, with barriers that were 0.16 eV too low on average, and nearly 0.4 eV on ZnS, ZnTe and CdTe. The difference between two contacts on one III–V crystal was worse than predicting none, and so was that between two nitrides or other such compounds on Si or Ge. On Ge, counting a later comparison, six of the seven contacts that were calculated under 0.35 eV measure 0.49 to 0.60. The ordered alloys, InAs, GaSb, AlSb, AlP, BP, BAs, BeTe, CdSe, the polar faces of CdS, compound contacts on any of these but Si and Ge, hole barriers, interface energies and the effect of changing the face are unchecked.", "properties": {"electron barrier": {"bar": "missed, with an error in a change of 0.42 eV, against a bar of 0.40 and 1.50 for predicting no change, once two partly finished cases are counted", "least_change_taken_as_resolved": "0.45 eV"}}, "failed": {"a barrier's change between two contacts on one III–V crystal": "an error in a change of 0.22 eV, against a bar of 0.40 and 0.17 for predicting no change", "a barrier's change between two nitrides or other such compounds on Si or Ge": "an error in a change of 0.36 eV, against a bar of 0.40 and 0.26 for predicting no change"}}, "notes": ["with one cell, the barrier is that of the arrangement found, and another search could give a different one", "every interface is clean and at 0 K; the search lets the outer 3 to 4 Å of each crystal mix, which for a reactive metal can take up most or all of the contact, as that may be only 11 Å thick", "the search is short and can miss the lowest arrangement, and the barriers have no image lowering or band bending", "the k-mesh is shifted to leave out the zone's centre, so states at a band's very edge aren't sampled; a negative barrier means that the Fermi level lies in the band, and its size is rough", "VASP supplied the band edges' small steps from the k-mesh to the true extrema, and the spin–orbit shift"], "caution": "Some of these results are doubtful; see the notes after them.", "electron_barrier_eV": 0.96, "hole_barrier_eV": 1.3, "hse06_band_gap_eV": 2.26, "interface_energy_J_per_m2": 0.55, "interface_energy_with_no_reservoir_J_per_m2": 1.71, "values_are": "means over the cells", "cells_without_a_result": 0, "barrier_standard_error_eV": 0.14, "barrier_standard_error_is": "from the 0.14 eV by which such a contact's cells usually scatter", "chemical_potentials_against_the_elements_eV": {"Al": -0.75, "P": -0.75, "Ti": -0.83, "Si": -0.41}, "cells": [{"contact_face": "(010)", "contact_strains_percent": [-1.9, -2.9], "area_angstrom2": 59.9, "formula": "Al32P38Si50Ti30", "electron_barrier_eV": 0.96, "hole_barrier_eV": 1.3, "interface_energy_J_per_m2": 0.55, "k_mesh": [4, 4, 1], "largest_force_eV_per_angstrom": 0.058, "relaxation_settled": true, "thickest_mixed_layer_angstrom": 0.0, "contact_atoms": 80, "contact_atoms_over_3.6_angstrom_from_the_semiconductors": 50, "structure_from_the_learned_potential": {"lattice_angstrom": [[7.738, 0.0, 0.0], [0.0, 7.738, 0.0], [-3.092, 2.313, 42.434]], "species": ["Si", "Si", "Si", "Si", "Si", "Si", "Si", "Si", "Si", "Si", "Ti", "Ti", "Ti", "Ti", "Ti", "P", "P", "P", "P", "P", "Al", "Al", "Al", "Al", "P", "P", "P", "P", "Al", "Al", "Al", "Al", "P", "P", "P", "P", "Al", "Al", "Al", "Al", "P", "P", "P", "P", "Al", "Al", "Al", "Al", "P", "P", "P", "P", "Al", "Al", "Al", "Al", "P", "P", "P", "P", "Al", "Al", "Al", "Al", "P", "P", "P", "P", "Al", "Al", "Al", "Al", "P", "P", "P", "P", "Al", "Al", "Al", "Al", "P", "P", "P", "P", "P", "Ti", "Ti", "Ti", "Ti", "Ti", "Si", "Si", "Si", "Si", "Si", "Si", "Si", "Si", "Si", "Si", "Ti", "Ti", "Ti", "Ti", "Ti", "Si", "Si", "Si", "Si", "Si", "Si", "Si", "Si", "Si", "Si", "Ti", "Ti", "Ti", "Ti", "Ti", "Si", "Si", "Si", "Si", "Si", "Si", "Si", "Si", "Si", "Si", "Ti", "Ti", "Ti", "Ti", "Ti", "Si", "Si", "Si", "Si", "Si", "Si", "Si", "Si", "Si", "Si", "Ti", "Ti", "Ti", "Ti", "Ti"], "cartesian_positions_angstrom": [[5.417, 2.719, -13.66], [0.002, 1.937, -13.671], [3.105, 3.479, -13.667], [2.325, 1.155, -13.66], [3.871, 5.807, -13.69], [0.773, 4.259, -13.677], [6.97, 7.354, -13.677], [4.637, 8.132, -13.666], [6.195, 5.042, -13.663], [1.547, 6.571, -13.661], [6.956, 3.487, -11.656], [0.79, 8.122, -11.655], [3.874, 1.936, -11.566], [2.348, 4.998, -11.689], [5.4, 6.608, -11.687], [1.521, 2.674, -10.864], [6.224, 1.197, -10.868], [4.643, 4.386, -10.753], [3.104, 7.223, -10.757], [0.001, 5.803, -10.515], [5.23, 1.781, -8.82], [1.849, 6.08, -8.946], [5.893, 5.527, -8.941], [2.516, 2.091, -8.818], [5.691, 7.54, -7.574], [5.906, 3.683, -7.506], [2.052, 4.072, -7.575], [1.834, 7.926, -7.511], [3.94, 3.895, -6.158], [3.802, -0.026, -6.16], [0.112, 3.858, -6.171], [-0.106, 0.011, -6.172], [3.869, 5.804, -4.788], [3.869, 1.935, -4.788], [0.0, 5.804, -4.788], [0.0, 1.935, -4.788], [5.804, 1.935, -3.42], [5.804, 5.804, -3.42], [1.935, 1.935, -3.42], [1.935, 5.804, -3.42], [5.804, 3.869, -2.052], [5.804, 0.0, -2.052], [1.935, 3.869, -2.052], [1.935, 0.0, -2.052], [0.0, 0.0, -0.684], [0.0, 3.869, -0.684], [3.869, 0.0, -0.684], [3.869, 3.869, -0.684], [0.0, 1.935, 0.684], [0.0, 5.804, 0.684], [3.869, 1.935, 0.684], [3.869, 5.804, 0.684], [1.935, 5.804, 2.052], [1.935, 1.935, 2.052], [5.804, 5.804, 2.052], [5.804, 1.935, 2.052], [1.935, 0.0, 3.42], [1.935, 3.869, 3.42], [5.804, 0.0, 3.42], [5.804, 3.869, 3.42], [3.869, 3.869, 4.788], [3.869, 0.0, 4.788], [7.738, 3.869, 4.788], [7.738, 0.0, 4.788], [3.868, 5.804, 6.18], [3.869, 1.934, 6.121], [7.738, 5.804, 6.158], [7.739, 1.934, 6.182], [5.765, 2.005, 7.524], [1.975, 1.864, 7.525], [5.819, 5.914, 7.549], [1.919, 5.697, 7.548], [5.987, 3.968, 8.879], [1.748, 7.64, 8.881], [2.134, 3.752, 8.943], [5.601, 0.12, 8.946], [0.155, 3.292, 10.189], [7.581, 0.583, 10.192], [4.141, 3.956, 10.316], [3.594, 7.645, 10.317], [3.874, 5.801, 11.892], [2.453, 1.163, 12.126], [5.291, 2.7, 12.127], [0.743, 4.284, 12.235], [7.005, 7.316, 12.235], [7.74, 1.931, 12.934], [6.189, 5.013, 13.026], [1.556, 6.588, 13.027], [3.065, 3.457, 13.058], [4.677, 0.405, 13.06], [0.785, 0.385, 15.026], [6.958, 3.477, 15.026], [4.636, 4.254, 15.039], [3.108, 7.344, 15.039], [2.325, 5.031, 15.044], [5.419, 6.571, 15.044], [1.545, 2.696, 15.043], [6.198, 1.164, 15.045], [7.741, 5.799, 15.048], [3.872, 1.932, 15.057], [0.772, 4.246, 17.036], [3.872, 5.797, 17.051], [2.321, 1.151, 17.047], [6.973, 7.349, 17.036], [5.423, 2.706, 17.047], [3.095, 3.474, 17.674], [6.194, 5.026, 17.67], [4.648, 0.382, 17.673], [1.55, 6.569, 17.67], [7.741, 1.928, 17.678], [2.324, 5.023, 19.284], [5.422, 6.572, 19.284], [3.873, 1.928, 19.284], [0.779, 0.379, 19.285], [6.967, 3.478, 19.285], [4.647, 4.251, 19.913], [7.743, 5.798, 19.913], [6.196, 1.155, 19.913], [3.1, 7.345, 19.913], [1.551, 2.703, 19.914], [3.873, 5.799, 21.897], [6.969, 7.346, 21.898], [5.421, 2.703, 21.897], [2.326, 1.156, 21.897], [0.778, 4.251, 21.898], [3.099, 3.476, 21.91], [6.194, 5.024, 21.91], [4.647, 0.381, 21.91], [1.552, 6.572, 21.91], [7.742, 1.929, 21.91], [2.327, 5.022, 23.894], [5.422, 6.569, 23.895], [3.873, 1.927, 23.895], [0.778, 0.379, 23.895], [6.968, 3.474, 23.894], [4.647, 4.248, 24.53], [7.742, 5.796, 24.526], [6.194, 1.153, 24.533], [3.1, 7.344, 24.532], [1.552, 2.7, 24.526], [3.878, 5.795, 26.143], [6.971, 7.341, 26.141], [5.418, 2.7, 26.143], [2.325, 1.155, 26.14], [0.779, 4.248, 26.135], [6.2, 5.017, 26.771], [1.557, 6.567, 26.76], [7.74, 1.931, 26.76], [4.648, 0.38, 26.757], [3.096, 3.48, 26.771]]}, "structure_relaxed_in_r2scan": {"lattice_angstrom": [[7.738, 0.0, 0.0], [0.0, 7.738, 0.0], [-3.098, 2.317, 42.472]], "species": ["Si", "Si", "Si", "Si", "Si", "Si", "Si", "Si", "Si", "Si", "Ti", "Ti", "Ti", "Ti", "Ti", "P", "P", "P", "P", "P", "Al", "Al", "Al", "Al", "P", "P", "P", "P", "Al", "Al", "Al", "Al", "P", "P", "P", "P", "Al", "Al", "Al", "Al", "P", "P", "P", "P", "Al", "Al", "Al", "Al", "P", "P", "P", "P", "Al", "Al", "Al", "Al", "P", "P", "P", "P", "Al", "Al", "Al", "Al", "P", "P", "P", "P", "Al", "Al", "Al", "Al", "P", "P", "P", "P", "Al", "Al", "Al", "Al", "P", "P", "P", "P", "P", "Ti", "Ti", "Ti", "Ti", "Ti", "Si", "Si", "Si", "Si", "Si", "Si", "Si", "Si", "Si", "Si", "Ti", "Ti", "Ti", "Ti", "Ti", "Si", "Si", "Si", "Si", "Si", "Si", "Si", "Si", "Si", "Si", "Ti", "Ti", "Ti", "Ti", "Ti", "Si", "Si", "Si", "Si", "Si", "Si", "Si", "Si", "Si", "Si", "Ti", "Ti", "Ti", "Ti", "Ti", "Si", "Si", "Si", "Si", "Si", "Si", "Si", "Si", "Si", "Si", "Ti", "Ti", "Ti", "Ti", "Ti"], "cartesian_positions_angstrom": [[5.425, 2.714, -13.667], [0.004, 1.934, -13.687], [3.106, 3.47, -13.678], [2.322, 1.154, -13.667], [3.873, 5.803, -13.702], [0.773, 4.254, -13.686], [6.973, 7.351, -13.685], [4.641, 8.136, -13.677], [6.201, 5.038, -13.67], [1.546, 6.568, -13.67], [6.978, 3.476, -11.669], [0.769, 8.13, -11.669], [3.874, 1.934, -11.593], [2.365, 4.99, -11.706], [5.382, 6.616, -11.706], [1.535, 2.645, -10.862], [6.213, 1.222, -10.86], [4.679, 4.394, -10.773], [3.068, 7.212, -10.773], [0.004, 5.802, -10.497], [5.25, 1.768, -8.814], [1.847, 6.104, -8.935], [5.898, 5.502, -8.935], [2.495, 2.101, -8.814], [5.69, 7.52, -7.575], [5.902, 3.674, -7.494], [2.052, 4.086, -7.575], [1.84, 7.933, -7.494], [3.936, 3.9, -6.154], [3.805, -0.032, -6.155], [0.112, 3.86, -6.172], [-0.109, 0.009, -6.172], [3.869, 5.804, -4.788], [3.869, 1.935, -4.788], [0.0, 5.804, -4.788], [0.0, 1.935, -4.788], [5.804, 1.935, -3.42], [5.804, 5.804, -3.42], [1.935, 1.935, -3.42], [1.935, 5.804, -3.42], [5.804, 3.869, -2.052], [5.804, 0.0, -2.052], [1.935, 3.869, -2.052], [1.935, 0.0, -2.052], [0.0, 0.0, -0.684], [0.0, 3.869, -0.684], [3.869, 0.0, -0.684], [3.869, 3.869, -0.684], [0.0, 1.935, 0.684], [0.0, 5.804, 0.684], [3.869, 1.935, 0.684], [3.869, 5.804, 0.684], [1.935, 5.804, 2.052], [1.935, 1.935, 2.052], [5.804, 5.804, 2.052], [5.804, 1.935, 2.052], [1.935, 0.0, 3.42], [1.935, 3.869, 3.42], [5.804, 0.0, 3.42], [5.804, 3.869, 3.42], [3.869, 3.869, 4.788], [3.869, 0.0, 4.788], [7.738, 3.869, 4.788], [7.738, 0.0, 4.788], [3.868, 5.804, 6.181], [3.869, 1.934, 6.116], [7.739, 5.804, 6.157], [7.738, 1.934, 6.188], [5.755, 2.003, 7.518], [1.983, 1.865, 7.519], [5.818, 5.915, 7.546], [1.92, 5.693, 7.547], [5.998, 3.964, 8.864], [1.74, 7.643, 8.865], [2.156, 3.749, 8.942], [5.581, 0.119, 8.942], [0.168, 3.307, 10.177], [7.569, 0.561, 10.177], [4.171, 3.959, 10.304], [3.567, 7.646, 10.305], [3.87, 5.801, 11.864], [2.46, 1.131, 12.141], [5.279, 2.733, 12.139], [0.711, 4.271, 12.224], [7.029, 7.332, 12.224], [7.739, 1.932, 12.955], [6.198, 5.037, 13.031], [1.542, 6.565, 13.031], [3.054, 3.441, 13.071], [4.686, 0.422, 13.071], [0.78, 0.378, 15.029], [6.96, 3.484, 15.029], [4.635, 4.258, 15.033], [3.106, 7.342, 15.033], [2.321, 5.03, 15.048], [5.419, 6.57, 15.048], [1.538, 2.697, 15.04], [6.203, 1.165, 15.04], [7.739, 5.8, 15.048], [3.87, 1.931, 15.061], [0.772, 4.25, 17.067], [3.87, 5.8, 17.078], [2.315, 1.155, 17.065], [6.969, 7.35, 17.067], [5.425, 2.706, 17.065], [3.097, 3.476, 17.672], [6.194, 5.028, 17.676], [4.643, 0.385, 17.671], [1.547, 6.571, 17.676], [7.74, 1.931, 17.686], [2.322, 5.023, 19.267], [5.419, 6.576, 19.267], [3.871, 1.93, 19.267], [0.775, 0.38, 19.273], [6.967, 3.481, 19.273], [4.646, 4.251, 19.906], [7.74, 5.799, 19.909], [6.191, 1.156, 19.907], [3.096, 7.348, 19.905], [1.55, 2.703, 19.907], [3.871, 5.8, 21.91], [6.966, 7.347, 21.912], [5.418, 2.704, 21.91], [2.323, 1.156, 21.911], [0.775, 4.251, 21.91], [3.096, 3.478, 21.913], [6.192, 5.026, 21.914], [4.645, 0.382, 21.913], [1.55, 6.573, 21.915], [7.74, 1.93, 21.915], [2.323, 5.026, 23.918], [5.417, 6.574, 23.918], [3.872, 1.929, 23.917], [0.775, 0.382, 23.92], [6.967, 3.477, 23.918], [4.645, 4.251, 24.561], [7.738, 5.801, 24.553], [6.192, 1.158, 24.562], [3.098, 7.344, 24.562], [1.552, 2.702, 24.554], [3.872, 5.798, 26.158], [6.967, 7.347, 26.153], [5.417, 2.704, 26.158], [2.322, 1.155, 26.153], [0.776, 4.251, 26.139], [6.197, 5.022, 26.766], [1.55, 6.566, 26.765], [7.74, 1.936, 26.765], [4.645, 0.382, 26.756], [3.093, 3.48, 26.767]]}}], "notes_on_the_results": {"notes": ["in cell 1 the two interfaces together are rich in the semiconductor's anions, as the search could choose among a face's endings and add atoms; a real contact with fewer to draw on could have another barrier", "the search could add or remove atoms at the chemical potentials given, as if from a reservoir, and the interface energy includes what that gained; had the two crystals been their only source, with pure elements left over, the same cells would give 1.71 J/m², or less if those elements reacted in turn"]}, "run_times": ["structure search with the learned potential PET-MAD (150 atoms): 926 s on 16 vCPUs (AMD EPYC).", "r²SCAN relaxation in our DFT code (150 atoms): 111 s on 16 vCPUs (Intel Xeon).", "r²SCAN single point in our DFT code (150 atoms): 583 s on 16 vCPUs (Intel Xeon)."]}